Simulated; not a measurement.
{"step": "HCOOH* → HCOO* + H*", "face": "Cu(111)", "about": "Part of a network of reactions for the thermal atomic layer deposition of Cu on itself. The slab was cut from the crystal at rev-vdW-DF2's lattice (a = 3.608 Å), and is 6.2 Å thick, with its lowest 50% of atoms held. In rev-vdW-DF2's tests of this slab with Cl, CO and an adatom, a finer k-mesh than the energies' moved an energy of adsorption by up to 0.02 eV (1.4%), a wider cell (where the site was the same) by 0.03 eV (2.2%), and more held layers by 0.04 eV (3.0%), where the percentages are of those energies' mean size.", "method": "Plane-wave PAW DFT in our DFT code. rev-vdW-DF2 made the structures and vibrations, from starts that learned potentials proposed, and r²SCAN+rVV10, optB88-vdW and RPBE are single points on those structures. optB88-vdW is close kin to rev-vdW-DF2, so their agreement shows little, and RPBE has no dispersion, so it binds large fragments too weakly. A star marks what is adsorbed. Each fragment is alone in its cell on a clean face, where a film that grows is crowded and rough. Energies are electronic, with no zero-point energy unless they say so. The slab is Cu64, with its lowest 32 atoms held, in a cell of 0.90 nm² by 22.5 Å, with a dipole correction. Its k-mesh is 2×2 shifted for structures and 4×4 shifted for energies, which are extrapolated from a Gaussian smearing of 0.2 eV. Each energy had a search for lower electronic states. rev-vdW-DF2's also tested for a magnet, and the other methods have spin only where it found one. Wavenumbers are with the slab held still, so by the reduced mass the stretch of a bond to one of its atoms is too low, by up to about half where that atom is much the lighter. Reactants and products are each at their lowest found, and apart, from runs that aren't among those timed here. Free molecules and solids were relaxed in rev-vdW-DF2 too, in cells and meshes of their own, and each method has one cutoff for them and the slab. Atoms count as bonded within 1.22 times the sum of their covalent radii plus 0.1 Å, and hollows of different stacking aren't told apart.", "search": "The learned potential PET-MAD began 18 scans and 40 guesses with the bonds half made, and refined the lowest, which it also tried at 24 other places. Another learned potential climbed from 32 copies of the lowest tops. DFT tried 1 of the lowest paths, and a lower one may exist. Moves between sites and conformers are taken to be faster than the step. One calculator jumped between all these structures, which is the likely cause of any warning on its trajectory's energy.", "known_errors": ["Against 15 barriers of small molecules on Ru, Rh, Ir and NiAl, derived from measurements (three are those of functionals that match molecular beams, one of them RPBE), the mean absolute error was 0.41 eV (46% of the mean size) in rev-vdW-DF2, 0.50 (55%) in r²SCAN+rVV10, 0.35 (39%) in optB88-vdW and 0.16 (18%) in RPBE. On average rev-vdW-DF2 put the 7 from the gas 0.56 eV (77%) too low, the 5 splittings on the surface 0.29 eV (31%) too low and the 3 recombinations 0.28 eV (22%) too high. In rev-vdW-DF2, 29 differences between them of over 0.2 eV (0.87 on average) were 58% off, and 86% had the right sign. So rev-vdW-DF2 missed our pass mark (0.2 eV and 25%, with differences under 50% off and 85% right in sign). RPBE met it. Trends between faces are barely tested. No measured case had a halogen, a precursor or a large ligand, or was on Mo or a silicide.", "A random 162 steps were searched again on PET-MAD alone, about three times as hard and from another seed. In rev-vdW-DF2 its top was over 0.1 eV lower (about 14% of a typical barrier) in 24, and that much higher in 11. Only 10 of the lower ones were converged saddles that lead to the products, and those were at most 0.5 eV lower.", "As a test of the program alone, VASP made r²SCAN+rVV10 single points on the same structures for 1099 steps of smaller fragments without spin. Its barriers differed from our DFT code's by a mean 0.004 eV (0.6% of their mean size), and by at most 0.03."], "outcome": "The top is a saddle that was converged on DFT's forces, with a negative curvature along its mode. DFT relaxations from its two sides gave the structures before and after it. Those could stop at 0.05 eV/Å, so either may be a shelf and no true minimum.", "top_above_the_reactants_eV": {"rev-vdW-DF2": 0.62, "r²SCAN+rVV10": 0.58, "optB88-vdW": 0.63, "RPBE": 0.73, "range": "0.15 eV, 23% of their mean size (0.05 eV without RPBE)"}, "top_above_the_free_molecule_eV": {"rev-vdW-DF2": 0.19, "r²SCAN+rVV10": -0.04, "optB88-vdW": 0.16, "RPBE": 0.84, "range": "0.88 eV, 286% of their mean size (0.23 eV without RPBE)", "signs": "differ"}, "reaction_energy_eV": {"rev-vdW-DF2": -0.37, "r²SCAN+rVV10": -0.61, "optB88-vdW": -0.38, "RPBE": -0.16, "range": "0.45 eV, 118% of their mean size (0.24 eV without RPBE)", "signs": "agree"}, "rates": {"about": "By transition-state theory, at kT/h over the highest in free energy of the top and the two sides, with no tunnelling, diffusion or count of equivalent paths. Where two fragments meet, a constant is per site, and is to be multiplied by both coverages. The adsorbate's atoms vibrate harmonically on a rigid slab, with imaginary modes and those under 50 cm⁻¹ raised to that, which understates the entropy of what is loosely bound.", "°C": [200, 300, 400], "forward": {"rev-vdW-DF2_zero_point_change_to_the_top_eV": -0.2, "rev-vdW-DF2_prefactor_over_the_top_at_300_°C_per_s": "3.7e+12", "log10_rate_constant_per_s": {"rev-vdW-DF2": [8.1, 9.0, 9.6], "r²SCAN+rVV10": [8.5, 9.3, 9.8], "optB88-vdW": [8.0, 8.9, 9.5], "RPBE": [6.9, 8.0, 8.7], "range": [1.6, 1.3, 1.1], "range_without_RPBE": [0.5, 0.4, 0.3]}}, "backward": {"rev-vdW-DF2_zero_point_change_to_the_top_eV": -0.09, "rev-vdW-DF2_prefactor_over_the_top_at_300_°C_per_s": "3.5e+13", "log10_rate_constant_per_s": {"rev-vdW-DF2": [4.0, 5.7, 7.0], "r²SCAN+rVV10": [1.7, 3.8, 5.4], "optB88-vdW": [3.7, 5.5, 6.8], "RPBE": [5.0, 6.5, 7.7], "range": [3.3, 2.7, 2.3], "range_without_RPBE": [2.3, 1.9, 1.6]}}, "from_the_gas": {"about": "Of an ideal gas that is trapped at every collision, and then either leaves or takes this step, on 15 sites a nm².", "collisions_per_site_and_s_at_10_Pa": [12000.0, 11000.0, 10000.0], "log10_chance_per_collision": {"rev-vdW-DF2": [-3.7, -3.5, -3.4], "r²SCAN+rVV10": [-1.3, -1.5, -1.7], "optB88-vdW": [-3.4, -3.3, -3.1], "RPBE": [-10.6, -9.2, -8.2], "range": [9.3, 7.7, 6.5], "range_without_RPBE": [2.4, 2.0, 1.7]}}}, "in_rev-vdW-DF2": {"apart": {"HCOOH*": "O to 1 Cu", "H*": "H to 3 Cu", "HCOO*": "O to 1 Cu (×2)"}, "along_the_path": {"before": {"eV_against_the_top_on_the_structures_mesh": -0.6, "parting_O4–H5_Å": 1.01, "bonded": "O to 1 Cu"}, "top": {"eV_against_the_top_on_the_structures_mesh": 0.0, "parting_O4–H5_Å": 1.53, "bonded": "O to 1 Cu; H to 2 Cu"}, "after": {"eV_against_the_top_on_the_structures_mesh": -0.96, "parting_O4–H5_Å": 3.98, "bonded": "O to 1 Cu (×2); H to 3 Cu"}}, "at_the_top": {"bonds_to_the_slab_Å": {"O1–Cu(s)": [1.98], "H5–Cu(s)": [1.79, 1.79]}, "own_bonds_Å": {"O1–C2": 1.27, "C2–H3": 1.11, "C2–O4": 1.26}, "bader_charge_e": -0.52, "bader_charges_e": {"O1": -1.15, "C2": 1.59, "H3": 0.07, "O4": -1.08, "H5": 0.04}, "work_function_eV": {"clean": 5.02, "with_it": 4.98}, "d_band_centre_of_the_bonded_atoms_when_clean_eV": -2.44, "largest_move_of_a_slab_atom_Å": 0.13, "wavenumbers_cm-1": "904i 41 65 71 208 237 299 683 734 781 978 1285 1324 1520 2872", "structure_Å": "O1 0.00 0.00 2.12; C2 0.86 -0.50 2.90; H3 0.64 -0.37 3.99; O4 1.93 -1.12 2.64; H5 2.27 -1.31 1.16; Cu(s) -0.03 0.02 0.13; Cu(s) 1.26 -2.21 -0.01; Cu(s) 2.54 0.01 -0.01"}}, "notes": ["In RPBE the reactant lies above the free molecule at this structure, so that method's rates here mean little.", "No barrier was sought between the gas and its adsorbed state."], "run_times": ["a search for a fragment's poses with the learned potential PET-MAD (69 atoms): 529 s on 16 vCPUs (AMD EPYC).", "a search for a step's saddles with the learned potential PET-MAD (69 atoms): 2,464 s on 16 vCPUs (Intel Xeon).", "rev-vdW-DF2 search for a saddle and its ends in our DFT code, with the learned potential PET-MAD choosing the steps (69 atoms): 377 s on 16 vCPUs (AMD EPYC).", "rev-vdW-DF2 relaxation of a slab in our DFT code (64 atoms): 33 s on 16 vCPUs (AMD EPYC).", "rev-vdW-DF2 single point on a slab in our DFT code, with a search for lower electronic states, 3 runs (64 to 69 atoms): 61 to 408 s each on 16 vCPUs (AMD EPYC, Intel Xeon).", "r²SCAN+rVV10 single point on a slab in our DFT code, with a search for lower electronic states, 2 runs (64 to 69 atoms): 156 to 297 s each on 16 vCPUs (AMD EPYC).", "optB88-vdW single point on a slab in our DFT code, with a search for lower electronic states, 2 runs (64 to 69 atoms): 51 to 190 s each on 16 vCPUs (AMD EPYC, Intel Xeon).", "RPBE single point on a slab in our DFT code, with a search for lower electronic states, 2 runs (64 to 69 atoms): 42 to 280 s each on 16 vCPUs (AMD EPYC, Intel Xeon).", "searches for saddles and their ends with a learned potential, and not DFT (69 atoms): 19 s on one shared H100.", "rev-vdW-DF2 force constants of an adsorbate by finite differences in our DFT code (69 atoms): 389 s on 16 vCPUs (AMD EPYC)."]}